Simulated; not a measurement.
{"formula": "LiPb2MnO6", "space_group": "R3", "property": "magnetic ground state among collinear orders", "method": {"name": "r²SCAN", "program": "dft", "known_error": "On oxides and halides that come out as metals without a U in our tests, it told rightly whether a magnet has a net moment or is an antiferromagnet in 25 of 44, and gave moments to 32 of 38 that have no magnetic order. Its competing phases and elements may have used any of our builds. Put on one zero, their energies agreed within 0.13 meV per atom in nine of ten, but about one magnetic run in fifty ended in another state."}, "notes": ["The moments are spins alone, and a site's is that within a sphere whose radius is about 0.4 of its atom's shortest bond.", "A label such as Pb2 counts that element's sites, in the structure's order.", "The values with spin–orbit coupling rest on a further run, with no atom moved and the spins started along c. All the others leave it out.", "Moments that are too large can reverse the polarisation's sign, as they do in iron.", "In our tests r²SCAN made most magnetic metals' net moments too large, a few by over half. A weak moment can be several times too large, and even a large one may not be real.", "Without a U, r²SCAN can turn an insulating oxide or halide with moments into a metal."], "caution": "Some of these results are doubtful; see the notes after them.", "values": {"magnetic_order": "ferromagnetic", "kind_of_order_is_decided_in_this_method": true, "net_moment_μB_per_formula_unit": 2.18, "magnetisation_T": 0.21, "site_moments_μB": {"Pb2": -0.09, "Mn": 2.34, "O1": -0.03, "O2": -0.09}, "spin_polarisation_at_fermi_level_percent": -37, "with_spin_orbit": {"sizes_of_spin_moments_μB": {"Mn": 2.34}, "net_spin_moment_μB_per_formula_unit": 2.2}, "without_it_on_the_same_k_points": {"sizes_of_spin_moments_μB": {"Mn": 2.34}, "net_spin_moment_μB_per_formula_unit": 2.2}, "list_of_orders": [{"order": "parallel spins", "energy_meV_per_magnetic_atom": 0}, {"order": "spins opposed in none of the Mn–Mn pairs at 5.37 Å and all at 5.69 Å", "energy_meV_per_magnetic_atom": 12.7}, {"order": "spins opposed in 1/3 of the Mn–Mn pairs at 5.37 Å and 1/6 at 5.69 Å", "energy_meV_per_magnetic_atom": 32}, {"order": "spins opposed in 2/3 of the Mn–Mn pairs at 5.37 Å and 1/3 at 5.69 Å", "energy_meV_per_magnetic_atom": 69}]}, "structure": {"cell": {"a": 5.366, "c": 14.303}, "sites": [["Li", "3a", 0, 0, 0], ["Pb", "3a", 0, 0, 0.2272], ["Pb", "3a", 0, 0, 0.7415], ["Mn", "3a", 0, 0, 0.5257], ["O", "9b", 0.0251, 0.2948, 0.6104], ["O", "9b", 0.0823, 0.7357, 0.1224]], "relaxed_in": "r²SCAN", "starting_structure": "a calculated one from the Alexandria database"}, "ground_state": {"method": "r²SCAN", "program": "dft", "energy_above_hull_meV_per_atom": 64}, "notes_on_the_results": {"notes": ["By their coarse meshes of k-points, the list's energies can be several meV off.", "The polarisation is averaged over about 0.1 eV, and is negative since it favours the minority spin.", "This is the lowest state found from ten collinear starts. The list's distances and energies, per Mn, are from rougher runs with fewer k-points, on the structure relaxed from parallel spins. With the two compared states relaxed and with the full k-points, the best other state lies 10.2 meV per Mn higher. The list leaves out further states, from +86 up.", "It isn't a half-metal: the minority spin has a gap of 0.50 eV, but the Fermi level lies 0.16 eV below it."]}}